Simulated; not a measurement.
{"formula": "PbS2O3", "space_group": "Pbca", "property": "orbital make-up of the electronic states", "method": {"name": "r²SCAN+rVV10, with Löwdin's projections of the states", "program": "our DFT code", "known_error": "In our tests on 61 crystals, our DFT code and VASP agreed within 0.05 eV on a centre and 1 point on a share nine times in ten, but another choice of orbitals often changes a share by 10 to 60% of itself, and typically moves a centre by 0.1 eV, or by 0.3 for an early metal's d and 0.7 for a metal's p."}, "notes": ["Our DFT code projects the states on free atoms' orbitals, made orthogonal by Löwdin's method, and our own script averages over energy, so counts and shares are approximate.", "A shell's centre is the mean energy of the middle 80% of its filled states, over all its element's atoms, and its marks are the means around their 10% and 90% points. Its count includes its share of the bonds, so a formally empty shell has one too.", "What a shell has below the lowest energy that is counted, as in the 2s bands of N, O and F, is left out, so its count can be short.", "Energies are from the valence-band top, and states are counted down to −12 eV, or −17 for Pb 6s. A shell may have gaps between its marks, so its centre is a mean and needn't be a level. Weight in a distant band can pull a mark far out, and the centre too.", "The shares of the highest filled and the lowest empty state are means over any states that are degenerate with them. Those within 0.3 eV can differ, since a flatter band nearby can outweigh that state.", "The rest of the states lies in shells that aren't named, such as most elements' outer s, or in no orbital, as between the atoms.", "These states are calculated without spin–orbit coupling, which would split Pb 6p.", "The remaining notes are on the crystal's structure and ground state.", "The gap in r²SCAN+rVV10 is typically 20 to 30% too narrow, by our tests.", "With spin–orbit coupling a gap in r²SCAN+rVV10 is usually too narrow, so it needn't be nearer the real one than the gap without."], "caution": "The crystal's structure or ground state is in some doubt; see the notes after the results.", "structure": {"cell": {"a": 6.865, "b": 16.061, "c": 7.136}, "sites": [["Pb", "8c", 0.1592, 0.1203, 0.0199], ["S", "8c", 0.1641, 0.1047, 0.4977], ["S", "8c", 0.2014, 0.7071, 0.3863], ["O", "8c", 0.0355, 0.0698, 0.3518], ["O", "8c", 0.0497, 0.1288, 0.663], ["O", "8c", 0.1768, 0.5462, 0.5446]], "relaxed_in": "r²SCAN+rVV10", "starting_structure": "a calculated one from the Materials Project"}, "values": {"filled_shells": {"Pb 6s": {"electrons_per_atom": 2.0, "centre_eV": -5.62, "lower_mark_eV": -8.4, "upper_mark_eV": -1.0}, "Pb 6p": {"electrons_per_atom": 1.0, "centre_eV": -3.54, "lower_mark_eV": -8.1, "upper_mark_eV": -0.5}, "S 3p": {"electrons_per_atom": 2.9, "centre_eV": -2.63, "lower_mark_eV": -6.8, "upper_mark_eV": -0.2}, "O 2p": {"electrons_per_atom": 4.8, "centre_eV": -3.67, "lower_mark_eV": -7.3, "upper_mark_eV": -1.2}}, "shares_within_0.3_eV_of_the_valence_band_top_percent": {"S 3p": 67, "O 2p": 21, "Pb 6s": 6, "Pb 6p": 4, "the rest": 2}, "shares_within_0.3_eV_of_the_conduction_band_bottom_percent": {"Pb 6p": 50, "S 3p": 25, "O 2p": 6, "the rest": 19}, "shares_of_the_highest_filled_state_percent": {"S 3p": 83, "O 2p": 12, "Pb 6s": 1, "Pb 6p": 1, "the rest": 2}, "shares_of_the_lowest_empty_state_percent": {"Pb 6p": 56, "S 3p": 23, "O 2p": 4, "the rest": 17}}, "ground_state": {"method": "r²SCAN+rVV10", "program": "our DFT code", "energy_above_hull_meV_per_atom": 81, "magnetic_order": "none"}, "notes_on_the_results": {"notes": ["The remaining notes are on the crystal's structure and ground state.", "The ground state's band edges weren't searched for again with spin–orbit coupling, so its gap with that may be too wide."]}, "run_times": {"this_property": ["Our DFT code, r²SCAN+rVV10 single point with density of states (48 atoms, 48 k-points, 256-point k-mesh for the density of states): 2.4 min on 16 vCPUs (AMD EPYC)."]}}